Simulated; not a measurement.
{"formula": "La3Al9Ge2", "space_group": "Immm", "property": "electric field gradients and quadrupole couplings", "method": {"name": "r²SCAN", "program": "dft", "known_error": "In our tests on 74 crystals, 83 quadrupole couplings of various elements lay typically 10% from the measured ones, and within 25% four times in five, though small ones can be far off."}, "notes": ["The gradients are for atoms at rest. Vzz is the tensor's principal value of largest size. A coupling is the size of eQVzz/h, for the isotope's tabulated quadrupole moment Q (Stone, IAEA, INDC(NDS)-0833, 2021). A site's number counts its element's sites in the structure's order."], "caution": "Some of these results are doubtful; see the notes after them.", "values": {"sites": {"La1": {"Vzz_1e21_V_per_m2": -5.16, "asymmetry": 0.94, "isotope": "139La", "quadrupole_coupling_size_MHz": 25.7, "highest_NQR_line_MHz": 4.99}, "La2": {"Vzz_1e21_V_per_m2": -1.44, "asymmetry": 0.86, "isotope": "139La", "quadrupole_coupling_size_MHz": 7.16, "highest_NQR_line_MHz": 1.41}, "Al1": {"Vzz_1e21_V_per_m2": -2.79, "asymmetry": 0.08, "Vzz_axis": "along c", "isotope": "27Al", "quadrupole_coupling_size_MHz": 9.88, "highest_NQR_line_MHz": 2.96}, "Al2": {"Vzz_1e21_V_per_m2": -2.13, "asymmetry": 0.54, "Vzz_axis": "at 61° to its shortest bond (to Al)", "isotope": "27Al", "quadrupole_coupling_size_MHz": 7.53, "highest_NQR_line_MHz": 2.15}, "Al3": {"Vzz_1e21_V_per_m2": -0.74, "asymmetry": 0.92, "Vzz_axis": "along a", "isotope": "27Al", "quadrupole_coupling_size_MHz": 2.63, "highest_NQR_line_MHz": 0.704}, "Ge": {"Vzz_1e21_V_per_m2": 7.12, "asymmetry": 0.82, "isotope": "73Ge", "quadrupole_coupling_size_MHz": 33.8, "highest_NQR_line_MHz": 5.3}}}, "structure": {"cell": {"a": 4.542, "b": 9.923, "c": 13.128}, "sites": [["La", "2a", 0, 0, 0], ["La", "4i", 0, 0, 0.3179], ["Al", "2d", 0.5, 0, 0.5], ["Al", "8l", 0, 0.2714, 0.1396], ["Al", "8l", 0, 0.366, 0.334], ["Ge", "4h", 0, 0.222, 0.5]], "relaxed_in": "r²SCAN", "starting_structure": "a calculated one from the Alexandria database"}, "ground_state": {"method": "r²SCAN", "program": "dft", "energy_above_hull_meV_per_atom": 109, "magnetic_order": "none"}, "notes_on_the_results": {"notes": ["By Löwdin's projections, Al1's p orbital along the axis of Vzz holds 0.74 electrons, and the two across it 0.57 each on average; Al2's p orbital along the axis of Vzz holds 0.79 electrons, and the two across it 0.64 each on average; Al3's p orbital along the axis of Vzz holds 0.76 electrons, and the two across it 0.71 each on average. These counts move charge from anions to cations, so they compare only between sites with like neighbours, and to about 0.03 electron. In our tests an imbalance of under 0.2 electron followed the gradient poorly.", "At La1, La2 and Ge, a coarser mesh of k-points may change the gradient by up to a quarter, or by 0.04 × 10²¹ V/m² where it is small.", "Where the asymmetry is near 1, Vzz's sign and axis say little."]}, "run_times": {"this_property": ["r²SCAN single point with electric field gradients, 2 runs (14 atoms): 7 s (288 k-points) and 17 s (675 k-points) on 16 vCPUs (AMD EPYC).", "r²SCAN single point (14 atoms, 288 k-points): 6 s on 16 vCPUs (AMD EPYC).", "Together these used 8.0 vCPU-minutes."]}}